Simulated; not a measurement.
{"formula": "Sr2AuGa3Ge4", "space_group": "P-4m2", "property": "electric field gradients and quadrupole couplings", "method": {"name": "r²SCAN", "program": "dft", "known_error": "These runs use's own PAW data, which differ from the ground state's."}, "notes": ["The gradients are for atoms at rest. Vzz is the tensor's principal value of largest size. A coupling is the size of eQVzz/h, for the isotope's tabulated quadrupole moment Q (Stone, IAEA, INDC(NDS)-0833, 2021). A site's number counts its element's sites in the structure's order.", "Spin–orbit coupling is left out, which can move the gradients at and beside Au. In our tests it moved some heavy elements' by next to nothing, and Bi's in Bi₂Se₃ by over half."], "structure": {"cell": {"a": 4.625, "c": 10.105}, "sites": [["Sr", "2g", 0, 0.5, 0.2454], ["Au", "1a", 0, 0, 0], ["Ga", "1b", 0.5, 0.5, 0], ["Ga", "2g", 0, 0.5, 0.6223], ["Ge", "1c", 0.5, 0.5, 0.5], ["Ge", "1d", 0, 0, 0.5], ["Ge", "2g", 0, 0.5, 0.8704]], "relaxed_in": "r²SCAN", "starting_structure": "a calculated one from the Alexandria database"}, "values": {"sites": {"Sr": {"Vzz_1e21_V_per_m2": 1.11, "asymmetry": 0.56, "isotope": "87Sr", "quadrupole_coupling_size_MHz": 8.18, "highest_NQR_line_MHz": 1.33}, "Au": {"Vzz_1e21_V_per_m2": -7.45, "asymmetry": 0.0, "Vzz_axis": "along c", "isotope": "197Au", "quadrupole_coupling_size_MHz": 98.5, "highest_NQR_line_MHz": 49.2}, "Ga1": {"Vzz_1e21_V_per_m2": -7.01, "asymmetry": 0.0, "isotope": "69Ga", "quadrupole_coupling_size_MHz": 29.0, "highest_NQR_line_MHz": 14.5}, "Ga2": {"Vzz_1e21_V_per_m2": -3.14, "asymmetry": 0.16, "isotope": "69Ga", "quadrupole_coupling_size_MHz": 13.0, "highest_NQR_line_MHz": 6.52}, "Ge1": {"Vzz_1e21_V_per_m2": -9.94, "asymmetry": 0.0, "isotope": "73Ge", "quadrupole_coupling_size_MHz": 47.1, "highest_NQR_line_MHz": 7.85}, "Ge2": {"Vzz_1e21_V_per_m2": -10.8, "asymmetry": 0.0, "isotope": "73Ge", "quadrupole_coupling_size_MHz": 51.0, "highest_NQR_line_MHz": 8.51}, "Ge3": {"Vzz_1e21_V_per_m2": 3.75, "asymmetry": 0.66, "isotope": "73Ge", "quadrupole_coupling_size_MHz": 17.8, "highest_NQR_line_MHz": 2.85}}}, "ground_state": {"method": "r²SCAN", "program": "dft", "energy_above_hull_meV_per_atom": 87, "magnetic_order": "none"}, "notes_on_the_results": {"notes": ["By Löwdin's projections in the DFT code, Au's d orbitals hold 9.61 electrons, and dxy + dx²−y² − (dxz + dyz)/2 − dz² is −0.01, with z along the axis of Vzz. These counts move charge from anions to cations, so they compare only between sites with like neighbours, and to about 0.03 electron. A positive imbalance makes Vzz more positive, but uneven p orbitals, which aren't counted, often outweigh it.", "The gradient at Au is less sure than the known error says. Those of linear gold(I) were 11 to 38% too small, and those of square-planar gold(III) up to 1.9 mm/s off, most of all where the measured one is near zero.", "At Sr, Ga1, Ga2, Ge1, Ge2 and Ge3, a coarser mesh of k-points may change the gradient by up to a quarter, or by 0.04 × 10²¹ V/m² where it is small."]}, "run_times": {"this_property": ["r²SCAN single point with electric field gradients (10 atoms, 1,800 k-points): 2.0 min on 4 vCPUs (Intel Xeon).", "r²SCAN single point with electric field gradients on a coarser k-mesh as a check (10 atoms, 968 k-points): 55 s on 4 vCPUs (Intel Xeon).", "r²SCAN single point (10 atoms, 432 k-points): 50 s on 4 vCPUs (Intel Xeon).", "Together these used 15 vCPU-minutes."]}}